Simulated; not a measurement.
{"series": "on bare α-Al₂O₃(0001): MEt₃ dissociates at its bond to Et", "what_changes": "the central atom M", "about": "These values are gathered from the members' own records, and the series may have further members that aren't given here. A pair of members is compared in the methods that have both. The methods disagree on it if two put it in opposite orders, each by more than any stated margin, and it's otherwise too close to tell if one is within that margin. Signs are counted likewise. A percentage is null where the mean size is within the margin. Agreement between methods doesn't show that they're right.", "quantities": [{"quantity": "the adsorption energy, in eV", "methods_and_checks": ["Plane-wave PAW DFT on slabs in VASP 6.6.1, with no zero-point terms. A learned potential proposed the structures, r²SCAN+rVV10 converged them, and any other method is a single point on those. This sort of step missed our check against measurements. Against 2 measured activation energies of water's and methanol's sticking on Si(001), with zero-point terms added, r²SCAN+rVV10 was off by 0.45 eV on average (123% of their mean size), and too low in each. On the same structures the error was 0.27 eV (74%) in HSE06-D3(BJ), 0.33 eV (92%) in rev-vdW-DF2, 0.15 eV (40%) in RPBE. An apparent activation energy of sticking is only a rough measure of the saddle's energy from the gas. No precursor was checked. These checks, and any counts of repeated searches, are from calculations in our DFT code, another code. On our DFT code's structures for 81 cases, VASP's barriers and energies differed from that code's by a mean 0.016 eV in r²SCAN+rVV10 (1.4% of their mean size), by 0.009 eV or less in HSE06-D3(BJ) and RPBE (under 1%), and by 0.031 eV in rev-vdW-DF2 (3%). In the 38 quickest of 64 cases that were repeated whole, r²SCAN+rVV10's values differed by a median 0.013 eV (1%). But three of those searches ended with another path or site, and had values up to fourfold, or 1.5 eV, apart. RPBE has no dispersion term, so can put a state that dispersion binds, as it does a large adsorbed molecule, far too high. The methods' agreement is therefore also counted without it."], "members": [{"member": "Al (monomer)", "r²SCAN+rVV10": -3.02, "HSE06-D3(BJ)": -3.1, "rev-vdW-DF2": -2.64, "RPBE": -0.74}, {"member": "Ga", "r²SCAN+rVV10": -2.21, "HSE06-D3(BJ)": -2.25, "rev-vdW-DF2": -1.85, "RPBE": -0.13}], "agreement": {"margin": 0.03, "all methods but RPBE": {"on_each_member's_sign": {"agree": 2, "disagree": 0}, "on_each_pair's_order": {"agree": 1, "disagree": 0}}, "all methods": {"on_each_member's_sign": {"agree": 2, "disagree": 0}, "on_each_pair's_order": {"agree": 1, "disagree": 0}}, "HSE06-D3(BJ) against r²SCAN+rVV10": {"on_each_member's_sign": {"agree": 2, "disagree": 0}, "on_each_pair's_order": {"agree": 1, "disagree": 0}, "mean_difference": -0.06, "mean_absolute_difference_as_percent_of_the_mean_size": 2.3, "mean_absolute_difference_in_changes_between_members_as_percent_of_their_mean_size": 4.9}, "rev-vdW-DF2 against r²SCAN+rVV10": {"on_each_member's_sign": {"agree": 2, "disagree": 0}, "on_each_pair's_order": {"agree": 1, "disagree": 0}, "mean_difference": 0.37, "mean_absolute_difference_as_percent_of_the_mean_size": 14.1, "mean_absolute_difference_in_changes_between_members_as_percent_of_their_mean_size": 2.5}, "RPBE against r²SCAN+rVV10": {"on_each_member's_sign": {"agree": 2, "disagree": 0}, "on_each_pair's_order": {"agree": 1, "disagree": 0}, "mean_difference": 2.18, "mean_absolute_difference_as_percent_of_the_mean_size": 83.4, "mean_absolute_difference_in_changes_between_members_as_percent_of_their_mean_size": 24.7}}}, {"quantity": "the reaction energy, in eV", "methods_and_checks": ["Plane-wave PAW DFT on slabs in VASP 6.6.1, with no zero-point terms. A learned potential proposed the structures, r²SCAN+rVV10 converged them, and any other method is a single point on those. This sort of step missed our check against measurements. Against 2 measured activation energies of water's and methanol's sticking on Si(001), with zero-point terms added, r²SCAN+rVV10 was off by 0.45 eV on average (123% of their mean size), and too low in each. On the same structures the error was 0.27 eV (74%) in HSE06-D3(BJ), 0.33 eV (92%) in rev-vdW-DF2, 0.15 eV (40%) in RPBE. An apparent activation energy of sticking is only a rough measure of the saddle's energy from the gas. No precursor was checked. These checks, and any counts of repeated searches, are from calculations in our DFT code, another code. On our DFT code's structures for 81 cases, VASP's barriers and energies differed from that code's by a mean 0.016 eV in r²SCAN+rVV10 (1.4% of their mean size), by 0.009 eV or less in HSE06-D3(BJ) and RPBE (under 1%), and by 0.031 eV in rev-vdW-DF2 (3%). In the 38 quickest of 64 cases that were repeated whole, r²SCAN+rVV10's values differed by a median 0.013 eV (1%). But three of those searches ended with another path or site, and had values up to fourfold, or 1.5 eV, apart. RPBE has no dispersion term, so can put a state that dispersion binds, as it does a large adsorbed molecule, far too high. The methods' agreement is therefore also counted without it."], "members": [{"member": "Al (monomer)", "r²SCAN+rVV10": -3.69, "HSE06-D3(BJ)": -3.85, "rev-vdW-DF2": -3.36, "RPBE": -1.66}, {"member": "Ga", "r²SCAN+rVV10": -2.65, "HSE06-D3(BJ)": -2.81, "rev-vdW-DF2": -2.32, "RPBE": -0.64}], "agreement": {"margin": 0.03, "all methods but RPBE": {"on_each_member's_sign": {"agree": 2, "disagree": 0}, "on_each_pair's_order": {"agree": 1, "disagree": 0}}, "all methods": {"on_each_member's_sign": {"agree": 2, "disagree": 0}, "on_each_pair's_order": {"agree": 1, "disagree": 0}}, "HSE06-D3(BJ) against r²SCAN+rVV10": {"on_each_member's_sign": {"agree": 2, "disagree": 0}, "on_each_pair's_order": {"agree": 1, "disagree": 0}, "mean_difference": -0.16, "mean_absolute_difference_as_percent_of_the_mean_size": 5.0, "mean_absolute_difference_in_changes_between_members_as_percent_of_their_mean_size": 0.0}, "rev-vdW-DF2 against r²SCAN+rVV10": {"on_each_member's_sign": {"agree": 2, "disagree": 0}, "on_each_pair's_order": {"agree": 1, "disagree": 0}, "mean_difference": 0.33, "mean_absolute_difference_as_percent_of_the_mean_size": 10.4, "mean_absolute_difference_in_changes_between_members_as_percent_of_their_mean_size": 0.0}, "RPBE against r²SCAN+rVV10": {"on_each_member's_sign": {"agree": 2, "disagree": 0}, "on_each_pair's_order": {"agree": 1, "disagree": 0}, "mean_difference": 2.02, "mean_absolute_difference_as_percent_of_the_mean_size": 63.7, "mean_absolute_difference_in_changes_between_members_as_percent_of_their_mean_size": 1.9}}}]}